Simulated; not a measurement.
{"material": "amorphous SiO₂/largely crystalline HfO₂ with an oxide layer of 50% Mg and 50% Ti", "family": "dipole layers between amorphous silica and largely crystalline hafnia", "design": {"dopant": "Mg", "codopant": "Ti", "share": 50}, "added_cations_1e14_per_cm2": {"Mg": 3.63, "Ti": 3.63}, "method": "Learned potentials made this structure. NEP89 quenched the two films, and PET-MAD relaxed them, and then, with every mass set to 25 u, melted the middle of the stack at 5000 K, held it at 3200 K for 4.5 ps, cooled it to 1400 K in 9 ps and then to 100 K, and relaxed it. r²SCAN at 500 eV (PAW, Γ point, dipole correction) then relaxed it for up to 12 steps, towards 0.12 eV/Å. Atoms tagged 0 stayed where the potentials put them, and those tagged 2 moved as one body. The undoped stacks' and crystalline oxides' values were calculated beforehand in the DFT code, with the same PAW files. A threshold shift is the vacuum step of a blank, which is the same stack with a layer of HfO₂, less this stack's.", "check_against_measurements": "This method missed its check: for six elements, differences between mean shifts were 0.32 V off, where 0.25 was allowed and predicting no change gives 0.44. That supports a large change's direction, and not its size. The other quantities are unchecked. Measured with Ti alone, in other stacks: about +0.25 V for 1 nm of its oxide (Maeng et al., Applied Physics Letters 96, 082905, 2010).", "limits": "There is no silicon channel, gate metal or fixed charge, and the layer was put at the interface by hand. The potentials have no explicit long-range electrostatics. PET-MAD's energies favour large dipoles more than r²SCAN's do, so it probably exaggerates differences between layers. The slab's free faces can set its gap. The melt's height is fixed by an assumed volume for each oxide, which the added thickness mostly repeats.", "note": "This is one small glass. Its step scatters from glass to glass by 0.6 to 1.2 V, depending on the layer, so only the mean of many is a prediction. A state's shares are as the DFT code divides it among the atoms, and another division would give other shares.", "zero_of_the_shifts": "The blank only adds HfO₂ to HfO₂, which should shift nothing, yet its vacuum step lies 0.26 ± 0.05 V from that of the stack with no layer, for an unknown cause. So the zero of these shifts is unsure by about that much, and those from the blank were mostly more negative than the measured ones. This layer's mean shift is negative from the blank and positive from the stack with no layer, so the calculation doesn't show which way it moves a threshold.", "threshold_shift_of_all_cells_V": {"mean": -0.203, "standard_error": 0.084, "cells": 128, "mean_from_the_stack_with_no_layer": 0.062}, "r2SCAN": {"vacuum_step_hafnia_less_silica_eV": -1.424, "slab_gap_eV": 2.918, "highest_filled_state_shares": {"Si": 0.04, "O": 0.94, "Hf": 0.0, "Mg": 0.02, "Ti": 0.0}, "lowest_empty_state_shares": {"Si": 0.0, "O": 0.22, "Hf": 0.06, "Mg": 0.0, "Ti": 0.72}, "threshold_shift_V": -0.085, "largest_force_left_eV_per_angstrom": 0.107, "dopants": {"Mg": {"effective_coordination_number": 3.82, "oxygen_bond_angstrom": 1.962, "share_of_its_oxygens_on_Si": 0.5, "share_of_its_oxygens_on_Hf": 0.57}, "Ti": {"effective_coordination_number": 4.06, "oxygen_bond_angstrom": 1.855, "share_of_its_oxygens_on_Si": 0.31, "share_of_its_oxygens_on_Hf": 0.56}}, "Si_O_Si_bridges": 40, "oxygens_on_one_Si": 15, "O_O_bonds": 0}, "structure_from_the_learned_potentials": {"cell_angstrom": [10.5, 10.5, 29.0], "elements": "Si O O O O O O Si O Si O O Si O Si Si O O O O O O O Si O Si Si Si O Si O O Si O Si O O O Si Si O O O O O O Si Si O O O O O O Si Si O O O O O Si Si O O O O Si O Si O Si O Hf Hf O Hf Hf Hf O O Hf Hf O O Hf Hf O Hf O O O O O O O Hf O Hf Hf O O O Hf O O O O O O Hf O O Hf O O O Hf O O O Hf O O O Hf O Hf O O O O O O O Hf Hf O Hf Hf O O O O O Mg Ti O Ti O Ti Mg O O O O Mg O Ti Mg O O O O", "tags": "00010101010100010110011010101001110000010110100111100011001011001011111012222121222122121121212221111221221122111111122222211221112121211221211111111111111111111111", "positions_angstrom": [[4.192, 7.309, 6.507], [10.113, 2.678, 7.183], [5.676, 0.878, 5.385], [4.216, 4.21, 12.017], [7.445, 2.252, 6.891], [4.564, 1.804, 11.024], [2.158, 2.069, 6.662], [3.554, 7.099, 14.179], [2.629, 6.923, 6.28], [7.497, 3.967, 13.525], [1.363, 6.406, 8.608], [0.602, 1.25, 19.012], [7.486, 5.762, 8.842], [6.693, 7.176, 8.728], [5.198, 10.013, 6.204], [8.935, 0.226, 9.957], [8.448, 8.192, 6.641], [7.815, 5.11, 10.276], [1.488, 8.101, 10.615], [10.499, 6.681, 6.24], [5.989, 3.708, 5.517], [1.997, 5.261, 10.804], [2.122, 2.526, 11.153], [3.377, 1.341, 7.457], [7.889, 7.004, 15.286], [1.363, 6.176, 6.98], [1.089, 9.647, 11.068], [5.959, 2.256, 6.267], [5.818, 10.444, 13.124], [1.162, 3.162, 7.343], [6.44, 9.789, 7.225], [7.76, 8.299, 12.865], [1.025, 6.648, 10.163], [0.069, 10.316, 10.0], [8.837, 1.728, 7.488], [5.156, 6.067, 6.148], [8.263, 9.516, 9.044], [6.666, 4.734, 7.887], [5.213, 7.354, 9.345], [9.174, 4.998, 11.162], [4.788, 8.552, 5.601], [4.496, 2.187, 13.668], [4.474, 6.014, 10.127], [4.737, 2.256, 7.367], [8.384, 0.447, 11.392], [1.644, 3.34, 8.899], [6.424, 5.077, 6.293], [4.826, 0.637, 14.177], [6.611, 3.08, 12.438], [3.16, 2.621, 16.635], [8.665, 4.758, 12.661], [8.926, 6.031, 8.158], [8.643, 1.626, 9.095], [3.774, 10.405, 6.873], [5.013, 2.802, 12.264], [8.451, 8.199, 14.302], [4.245, 7.67, 8.105], [7.83, 5.786, 5.793], [5.285, 8.37, 10.56], [1.404, 4.589, 6.657], [2.531, 10.465, 11.223], [3.08, 1.327, 10.536], [8.938, 6.659, 6.648], [8.978, 0.225, 6.876], [8.3, 3.074, 14.643], [2.813, 1.052, 8.955], [10.092, 6.323, 10.826], [1.305, 3.666, 10.42], [10.246, 3.816, 10.754], [3.638, 5.568, 11.427], [2.272, 7.777, 14.971], [8.029, 9.513, 7.433], [2.311, 4.866, 17.87], [9.543, 1.493, 23.188], [4.295, 9.327, 22.087], [0.796, 7.888, 23.612], [6.044, 1.492, 23.189], [2.867, 5.974, 19.472], [9.543, 6.743, 23.187], [5.99, 10.403, 18.258], [2.545, 8.21, 21.795], [7.793, 9.33, 22.09], [2.544, 6.739, 23.184], [3.99, 9.375, 19.963], [0.791, 5.447, 23.554], [0.794, 4.076, 22.086], [10.45, 8.048, 18.645], [7.789, 5.449, 23.561], [9.595, 5.098, 19.469], [9.164, 4.428, 17.506], [7.795, 2.642, 23.614], [0.544, 2.605, 16.621], [6.044, 2.962, 21.799], [3.142, 1.661, 19.03], [7.795, 7.891, 23.615], [4.293, 7.888, 23.613], [7.793, 4.079, 22.088], [5.776, 2.568, 18.638], [4.65, 8.458, 18.247], [4.522, 1.42, 17.362], [7.737, 4.446, 19.986], [2.544, 2.96, 21.793], [4.292, 2.638, 23.613], [2.286, 10.341, 19.144], [7.789, 0.2, 23.563], [9.532, 0.24, 21.603], [6.06, 8.186, 16.823], [6.214, 5.311, 17.281], [0.796, 2.638, 23.612], [2.54, 0.235, 21.602], [5.956, 6.347, 15.61], [8.022, 9.879, 19.842], [0.554, 9.436, 20.029], [7.489, 9.834, 16.806], [0.431, 6.917, 16.863], [3.023, 7.332, 17.895], [8.86, 6.769, 18.727], [0.795, 9.326, 22.086], [9.543, 8.214, 21.799], [6.039, 0.239, 21.603], [0.791, 0.197, 23.556], [4.294, 4.077, 22.086], [2.541, 5.485, 21.601], [6.481, 4.96, 14.273], [3.383, 10.407, 14.187], [6.044, 6.74, 23.188], [6.038, 5.488, 21.601], [5.915, 4.878, 19.193], [0.736, 10.394, 15.271], [3.564, 10.116, 17.523], [4.294, 0.197, 23.558], [4.919, 6.694, 19.368], [6.045, 8.213, 21.799], [1.447, 4.932, 15.231], [9.532, 5.489, 21.602], [1.721, 2.888, 18.27], [9.11, 2.753, 16.439], [9.544, 2.964, 21.799], [2.544, 1.49, 23.186], [6.606, 1.075, 19.73], [4.294, 5.446, 23.557], [1.397, 2.001, 13.691], [8.376, 1.922, 19.838], [4.117, 4.33, 19.937], [8.32, 1.145, 17.256], [7.748, 10.433, 13.019], [9.506, 0.57, 19.725], [0.852, 6.538, 19.634], [0.742, 8.711, 15.797], [8.011, 9.723, 14.883], [1.626, 0.312, 13.723], [5.812, 8.584, 12.383], [1.197, 9.288, 17.621], [0.756, 3.917, 19.848], [3.239, 6.569, 12.644], [5.03, 7.742, 14.062], [1.929, 3.058, 15.172], [5.502, 0.777, 15.674], [2.074, 6.036, 16.359], [8.989, 6.339, 16.763], [3.886, 5.977, 15.367], [10.038, 8.064, 14.542], [9.124, 8.879, 17.236], [0.569, 9.742, 12.572]]}, "structure_after_r2SCAN": {"cell_angstrom": [10.5, 10.5, 29.0], "elements": "Si O O O O O O Si O Si O O Si O Si Si O O O O O O O Si O Si Si Si O Si O O Si O Si O O O Si Si O O O O O O Si Si O O O O O O Si Si O O O O O Si Si O O O O Si O Si O Si O Hf Hf O Hf Hf Hf O O Hf Hf O O Hf Hf O Hf O O O O O O O Hf O Hf Hf O O O Hf O O O O O O Hf O O Hf O O O Hf O O O Hf O O O Hf O Hf O O O O O O O Hf Hf O Hf Hf O O O O O Mg Ti O Ti O Ti Mg O O O O Mg O Ti Mg O O O O", "tags": "00010101010100010110011010101001110000010110100111100011001011001011111012222121222122121121212221111221221122111111122222211221112121211221211111111111111111111111", "positions_angstrom": [[4.192, 7.309, 6.507], [10.113, 2.678, 7.183], [5.676, 0.878, 5.385], [4.281, 4.112, 11.921], [7.445, 2.252, 6.891], [4.578, 1.696, 10.951], [2.158, 2.069, 6.662], [3.547, 6.934, 14.079], [2.629, 6.923, 6.28], [7.518, 3.745, 13.401], [1.363, 6.406, 8.608], [0.476, 0.892, 18.803], [7.486, 5.762, 8.842], [6.693, 7.176, 8.728], [5.198, 10.013, 6.204], [8.968, 0.223, 9.93], [8.448, 8.192, 6.641], [7.837, 5.11, 10.272], [1.52, 8.06, 10.552], [10.499, 6.681, 6.24], [5.989, 3.708, 5.517], [2.025, 5.198, 10.753], [2.154, 2.504, 11.147], [3.377, 1.341, 7.457], [7.823, 6.735, 15.118], [1.363, 6.176, 6.98], [1.065, 9.587, 10.976], [5.959, 2.256, 6.267], [5.872, 10.301, 13.004], [1.162, 3.162, 7.343], [6.44, 9.789, 7.225], [7.743, 8.087, 12.705], [1.045, 6.598, 10.163], [0.101, 10.301, 9.893], [8.837, 1.728, 7.488], [5.156, 6.067, 6.148], [8.263, 9.516, 9.044], [6.666, 4.734, 7.887], [5.213, 7.354, 9.345], [9.188, 4.949, 11.157], [4.788, 8.552, 5.601], [4.574, 2.052, 13.574], [4.522, 5.958, 10.065], [4.737, 2.256, 7.367], [8.5, 0.425, 11.395], [1.644, 3.34, 8.899], [6.424, 5.077, 6.293], [4.854, 0.477, 14.033], [6.663, 2.932, 12.25], [3.069, 2.281, 16.471], [8.678, 4.652, 12.65], [8.926, 6.031, 8.158], [8.643, 1.626, 9.095], [3.774, 10.405, 6.873], [5.059, 2.69, 12.167], [8.402, 7.934, 14.152], [4.245, 7.67, 8.105], [7.83, 5.786, 5.793], [5.216, 8.362, 10.55], [1.404, 4.589, 6.657], [2.48, 10.43, 11.213], [3.068, 1.279, 10.53], [8.938, 6.659, 6.648], [8.978, 0.225, 6.876], [8.283, 2.757, 14.458], [2.813, 1.052, 8.955], [10.131, 6.269, 10.86], [1.309, 3.623, 10.418], [10.254, 3.765, 10.745], [3.682, 5.463, 11.337], [2.24, 7.583, 14.824], [8.029, 9.513, 7.433], [2.176, 4.527, 17.653], [9.402, 1.112, 22.985], [4.154, 8.945, 21.884], [0.655, 7.506, 23.409], [5.903, 1.11, 22.986], [2.727, 5.602, 19.288], [9.402, 6.361, 22.984], [5.856, 10.077, 18.108], [2.404, 7.828, 21.592], [7.652, 8.948, 21.888], [2.404, 6.358, 22.981], [3.86, 9.007, 19.783], [0.65, 5.065, 23.351], [0.653, 3.694, 21.883], [10.344, 7.687, 18.433], [7.648, 5.068, 23.358], [9.462, 4.749, 19.271], [9.05, 4.063, 17.311], [7.654, 2.26, 23.412], [0.453, 2.3, 16.439], [5.903, 2.58, 21.596], [3.026, 1.292, 18.853], [7.654, 7.509, 23.412], [4.152, 7.506, 23.41], [7.652, 3.698, 21.886], [5.656, 2.236, 18.479], [4.534, 8.094, 18.09], [4.409, 1.067, 17.206], [7.608, 4.085, 19.786], [2.403, 2.578, 21.591], [4.151, 2.257, 23.41], [2.164, 9.982, 18.949], [7.648, -0.182, 23.36], [9.391, -0.141, 21.401], [5.987, 7.852, 16.704], [6.088, 4.975, 17.118], [0.656, 2.256, 23.409], [2.399, -0.146, 21.399], [5.898, 6.057, 15.481], [7.875, 9.534, 19.649], [0.425, 9.075, 19.83], [7.373, 9.507, 16.666], [0.342, 6.606, 16.642], [2.891, 6.993, 17.725], [8.755, 6.402, 18.488], [0.654, 8.944, 21.884], [9.402, 7.832, 21.596], [5.898, -0.143, 21.4], [0.65, -0.185, 23.353], [4.153, 3.695, 21.883], [2.4, 5.104, 21.399], [6.461, 4.665, 14.18], [3.412, 10.248, 14.01], [5.903, 6.358, 22.985], [5.897, 5.107, 21.398], [5.78, 4.493, 19.007], [0.754, 10.146, 15.125], [3.459, 9.751, 17.337], [4.154, -0.185, 23.356], [4.776, 6.322, 19.19], [5.904, 7.831, 21.597], [1.401, 4.67, 15.003], [9.391, 5.108, 21.399], [1.622, 2.536, 18.095], [9.024, 2.396, 16.269], [9.403, 2.582, 21.596], [2.403, 1.109, 22.983], [6.483, 0.741, 19.565], [4.153, 5.064, 23.354], [1.34, 1.775, 13.532], [8.26, 1.57, 19.666], [3.955, 3.954, 19.726], [8.228, 0.816, 17.126], [7.801, 10.228, 12.924], [9.375, 0.207, 19.508], [0.718, 6.172, 19.438], [0.701, 8.456, 15.614], [7.964, 9.44, 14.766], [1.63, 0.101, 13.578], [5.795, 8.439, 12.344], [1.086, 8.954, 17.436], [0.634, 3.561, 19.642], [3.249, 6.455, 12.537], [5.032, 7.55, 13.994], [1.848, 2.796, 15.034], [5.487, 0.517, 15.551], [1.999, 5.74, 16.183], [8.948, 5.96, 16.53], [3.83, 5.752, 15.207], [9.989, 7.807, 14.373], [9.008, 8.588, 17.12], [0.493, 9.586, 12.46]]}, "run_times": ["melt and quench of 2 cells with the learned potential PET-MAD, 64 runs (164 atoms): 3,174 to 5,339 s each on 4 vCPUs (AMD EPYC, Intel Xeon).", "r²SCAN relaxation, 128 runs (164 atoms): 105 to 850 s each on 16 vCPUs (AMD EPYC, Intel Xeon).", "HSE06 single point, 4 runs (164 atoms): 424 to 1,184 s each on 16 vCPUs (AMD EPYC, Intel Xeon)."]}